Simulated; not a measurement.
{"formula": "K3H2Br3", "space_group": "C2/m", "property": "effective masses", "method": {"name": "r²SCAN+rVV10 without spin–orbit coupling or phonons, as the bare bands' conductivity masses, averaged over each edge's carriers at 300 K", "program": "The DFT code and BoltzTraP2 26.3.1", "known_error": "We have no test on bands as narrow as its holes', whose masses depend strongly on the functional, and whose real carriers often hop as small polarons, while in our tests the electrons' masses of 12 semiconductors were 8% off HSE06's."}, "notes": ["A carrier's mass is the harmonic mean over directions.", "The distance to the next band is the least at one k-point, among the states within 0.1 eV of the edge.", "Coordinates of k are in the reciprocal axes of the conventional cell.", "The remaining notes are on the crystal's structure and ground state.", "The gap in r²SCAN+rVV10 is typically 20 to 30% too narrow, by our tests."], "values": {"electron_mass_mₑ": 0.67, "electron_masses_by_direction_mₑ": {"along b": 0.49, "at 12° from a": 0.53, "at 12° from the normal to the ab plane": 1.8}, "electron_density_of_states_mass_mₑ": 0.76, "effective_density_of_conduction_states_at_300_K_per_cm3": 1.7e+19, "conduction_bottom_at": "Γ", "distance_to_the_next_conduction_band_eV": 0.68, "hole_mass_mₑ": 3.3, "hole_masses_by_direction_mₑ": {"at 4° from the normal to the bc plane": 2.2, "along b": 3.1, "at 4° from c": 7.2}, "hole_density_of_states_mass_mₑ": 3.8, "effective_density_of_valence_states_at_300_K_per_cm3": 1.9e+20, "valence_top_at": "zone-boundary point k = (0, 0, 0.5)", "distance_to_the_next_valence_band_eV": 0.0}, "structure": {"cell": {"a": 6.512, "b": 6.486, "c": 11.949, "beta": 101.75}, "sites": [["K", "2a", 0, 0, 0], ["K", "4i", 0.3943, 0, 0.7222], ["H", "4i", 0.4461, 0, 0.4815], ["Br", "2b", 0, 0.5, 0], ["Br", "4i", 0.1034, 0, 0.2806]], "relaxed_in": "r²SCAN+rVV10", "starting_structure": "a calculated one from the Alexandria database"}, "ground_state": {"method": "r²SCAN+rVV10", "program": "dft", "energy_above_hull_meV_per_atom": 40, "magnetic_order": "none"}, "notes_on_the_results": {"notes": ["The remaining notes are on the crystal's structure and ground state.", "The crystal's relaxation began in space group P-1 with 8 atoms in the primitive cell, and ended within 0.03 Å of the higher symmetry of space group C2/m."]}, "run_times": {"this_property": ["r²SCAN+rVV10 single point with band energies, 5 runs (8 atoms, 50 k-points): from 4 s (bands at 122 k-points) to 10 s (bands at 320 k-points) on 16 vCPUs, summing to 31 s.", "BoltzTraP2, band interpolation and Boltzmann transport (8 atoms, 9 bands, 640 irreducible k-points): 11 s on 4 vCPUs (AMD EPYC).", "Together these used 9.0 vCPU-minutes."]}}